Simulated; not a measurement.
{"formula": "Ni(O2)2(SO4)2", "space_group": "P-1", "property": "magnetic ground state among collinear orders", "method": {"name": "r²SCAN+rVV10", "program": "dft", "known_error": "On oxides and halides that come out as metals without a U in our tests, it told rightly whether a magnet has a net moment or is an antiferromagnet in 25 of 44, and gave moments to 32 of 38 that have no magnetic order. Its competing phases and elements may have used one too. Put on one zero, their energies agreed within 0.13 meV per atom in nine of ten, but about one magnetic run in fifty ended in another state."}, "notes": ["The moments are spins alone, and a site's is that within a sphere whose radius is about 0.4 of its atom's shortest bond.", "A label such as O5 counts that element's sites, in the structure's order.", "r²SCAN+rVV10 can give a metal moments that are too large, or that the real one lacks, and can choose the wrong order."], "caution": "Some of these results are doubtful; see the notes after them.", "values": {"magnetic_order": "antiferromagnetic", "kind_of_order_is_decided_in_this_method": true, "net_moment_μB_per_formula_unit": 0.0, "site_moments_μB": {"Ni": [0.17, -0.17], "O5": [0.54, -0.54], "O6": [0.54, -0.54]}, "list_of_orders": [{"order": "the ground state's order (spins opposed in all of the O5–O6 pairs at 2.93 Å, all at 2.95 Å and none at 3.46 Å)", "energy_meV_per_magnetic_atom": -3.8}, {"order": "spins opposed in all of the O5–O6 pairs at 2.93 Å, none at 2.95 Å and none at 3.46 Å (0.3 μB on Ni)", "energy_meV_per_magnetic_atom": -0.3}, {"order": "parallel spins (0.3 μB on Ni)", "energy_meV_per_magnetic_atom": 0}, {"order": "spins opposed in none of the O5–O6 pairs at 2.93 Å, all at 2.95 Å and all at 3.46 Å (0.3 μB on Ni)", "energy_meV_per_magnetic_atom": 0.9}]}, "structure": {"cell": {"a": 4.406, "b": 5.669, "c": 7.889, "alpha": 92.15, "beta": 95.23, "gamma": 96.98}, "sites": [["Ni", "1a", 0, 0, 0], ["S", "2i", 0.6079, 0.2403, 0.8684], ["O", "2i", 0.3302, 0.5635, 0.2355], ["O", "2i", 0.2115, 0.7387, 0.9565], ["O", "2i", 0.2875, 0.9918, 0.1931], ["O", "2i", 0.27, 0.2098, 0.8852], ["O", "2i", 0.117, 0.7685, 0.5702], ["O", "2i", 0.1305, 0.26, 0.5097]], "relaxed_in": "r²SCAN+rVV10", "starting_structure": "a calculated one from the Alexandria database"}, "ground_state": {"method": "r²SCAN+rVV10", "program": "dft", "energy_above_hull_meV_per_atom": 80}, "notes_on_the_results": {"notes": ["By their coarse meshes of k-points, the list's energies can be several meV off.", "The crystal's relaxation moved far from the starting structure.", "Spins are parallel out to 1.20 Å, and opposed in all of the O5–O6 pairs at 2.84 Å and in all at 2.91 Å.", "This is the lowest state found from 19 collinear starts. The list's distances and energies, per magnetic atom, are from rougher runs with fewer k-points, on one structure from earlier in the search, far from the final one. With the two compared states relaxed and with the full k-points, this state lies 8.7 meV per magnetic atom below parallel spins. The list leaves out further states, from +1.5 up. The atoms that count as magnetic here are 1/3 of the O.", "The crystal's O₂ or O₃ groups have unpaired electrons, which r²SCAN+rVV10 spreads into a band. The superoxides of K, Rb and Cs are really insulators (Kováčik et al., 2012, arXiv:1206.1423), and this crystal may well be one too."]}}